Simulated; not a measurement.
{"formula": "CaPtBi", "space_group": "Pnma", "property": "relaxed structure and formation energy", "method": {"name": "r²SCAN", "program": "dft", "known_error": "On compounds other than oxides and halides in our tests, it missed measured formation enthalpies by 0.06 eV per atom and volumes by 1.6% on average. Its competing phases and elements may have used any of our builds. Put on one zero, their energies agreed within 0.13 meV per atom in nine of ten, but about one magnetic run in fifty ended in another state."}, "notes": ["A learned potential took the relaxation's first steps, and DFT finished it. No distortion of lower symmetry was looked for, except any that an order of spins or orbitals brings, so the crystal may be unstable against one.", "The values with spin–orbit coupling rest on a further run, with no atom moved. All the others leave it out. In our tests on four compounds of Pb, formation energies lay 0.12 eV per atom below measured enthalpies on average without the coupling, and 0.03 below with it.", "The hull is built from a list of measured and predicted phases of these elements, in the same method. Most of those were relaxed by a learned potential and then loosely by DFT, which in a few left the potential's cell as it was.", "In our tests the cohesive energies of 22 transition metals missed by 0.4 eV per atom on average, and a compound carries its elements' errors in proportion.", "Without spin–orbit coupling, which lowers free atoms of Tl, Pb, Bi and Po, the cohesive energy is too high.", "The states at the Fermi level are averaged over about 0.1 eV.", "The formation energy is relative to fcc Ca, fcc Pt and rhombohedral Bi."], "values": {"formation_energy_eV_per_atom": -0.868, "energy_above_hull_meV_per_atom": 0, "cohesive_energy_eV_per_atom": 4.22, "band_gap_eV": 0.0, "states_at_fermi_level_per_eV_per_atom": 0.41, "unenhanced_sommerfeld_coefficient_mJ_per_K2_per_mol_of_atoms": 0.96, "density_g_per_cm3": 10.26, "volume_Å3_per_atom": 23.97, "magnetic_order": "none", "formation_energy_with_spin_orbit_eV_per_atom": -0.804, "band_gap_with_spin_orbit_eV": 0.0, "states_at_fermi_level_with_spin_orbit_per_eV_per_atom": 0.41, "dimensions_of_bonding": 3, "is_polar": false, "nearest_neighbours_Å": {"Pt–Bi": 2.76, "Ca–Pt": 3.14}, "neighbours": {"Ca": "6 Pt at 3.14 to 3.54 Å, 6 Bi at 3.27 to 3.46 Å and 2 Ca at 3.83 Å", "Pt": "4 Bi (2 at 2.76, 1 at 2.78 and 1 at 2.90 Å) and 6 Ca at 3.14 to 3.54 Å", "Bi": "4 Pt (2 at 2.76, 1 at 2.78 and 1 at 2.90 Å) and 6 Ca at 3.27 to 3.46 Å"}, "shortest_distances_of_other_pairs_Å": {"Bi–Bi": 3.92}, "lowest_mixture_of_other_formulas": [{"formula": "CaBi", "space_group": "P6_3/mmc", "share_of_atoms": 0.4, "formation_energy_eV_per_atom": -0.939, "structure_is_by_analogy": true}, {"formula": "CaPt2", "space_group": "Fd-3m", "share_of_atoms": 0.4, "formation_energy_eV_per_atom": -1.024, "structure_is_from": "the Materials Project"}, {"formula": "PtBi2", "space_group": "Pbca", "share_of_atoms": 0.2, "formation_energy_eV_per_atom": -0.276, "structure_is_from": "the Materials Project"}], "energy_above_that_mixture_meV_per_atom": -28}, "structure": {"cell": {"a": 7.46, "b": 4.725, "c": 8.162}, "sites": [["Ca", "4c", 0.0093, 0.25, 0.1974], ["Pt", "4c", 0.2958, 0.25, 0.9154], ["Bi", "4c", 0.1848, 0.25, 0.5904]], "relaxed_in": "r²SCAN", "before_relaxation": {"source": "a calculated one from the Open Quantum Materials Database", "space_group": "Pnma", "cell": {"a": 7.489, "b": 4.749, "c": 8.24}, "sites": [["Ca", "4c", 0.01, 0.25, 0.1962], ["Pt", "4c", 0.2937, 0.25, 0.9142], ["Bi", "4c", 0.1836, 0.25, 0.5896]]}}, "notes_on_the_results": {"notes": ["Learned potentials relaxed some other structures of this formula and put them higher, and DFT didn't calculate them. The nearest are in space groups I4_1md and Pmc2_1, and are estimated to lie about 105 and 125 meV per atom higher.", "The relaxed crystal is itself among the listed phases, one built by analogy with a form of CaPdBi.", "No lower state came from starting with parallel spins."]}, "run_times": {"relaxation_and_ground_state": ["The learned potential PET-MAD, first guess at the structure, which DFT may not use (12 atoms): 12 s on 4 vCPUs (AMD EPYC).", "r²SCAN single point, 4 runs (12 atoms): from 13 s (120 k-points, light settings) to 25 s (120 k-points, spin-polarised, light settings) on 4 vCPUs (AMD EPYC), summing to 78 s.", "r²SCAN single point (12 atoms, 320 k-points): 12 s on 16 vCPUs (AMD EPYC).", "r²SCAN relaxation (12 atoms, 144 k-points, 6 steps): 15 s on 16 vCPUs (AMD EPYC).", "r²SCAN single point with band energies (12 atoms, 160 k-points, bands at 160 k-points): 21 s on 16 vCPUs (AMD EPYC).", "r²SCAN single point with density of states (12 atoms, 72 k-points, 576-point k-mesh for the density of states): 12 s on 16 vCPUs (AMD EPYC).", "r²SCAN+SOC single point with density of states (12 atoms, 72 k-points, 576-point k-mesh for the density of states): 49 s on 16 vCPUs (AMD EPYC).", "Together these used 35 vCPU-minutes."]}}